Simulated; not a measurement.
{"formula": "CsBiCdCl6", "space_group": "P312", "property": "refractive index and optical absorption", "method": {"name": "r²SCAN with spin–orbit coupling, by independent particles, with the shift that would give HSE06's gap without the coupling, and without excitons, local fields or phonons", "program": "dft", "known_error": "In our tests it missed 15 measured gaps of compounds of Tl, Pb or Bi by 0.4 eV on average, mostly too low, and eight refractive indices were 4% too high."}, "notes": ["Each transition is smeared by 0.1 eV, which limits how well an onset is placed.", "The remaining notes are on the crystal's structure and ground state.", "Without spin–orbit coupling, the gap in r²SCAN+rVV10 of a compound of Pb, Bi or Po can be far wider than the real one, as it is in PbTe and Bi₂Te₃.", "With spin–orbit coupling a gap in r²SCAN+rVV10 is usually too narrow, so it needn't be nearer the real one than the gap without."], "values": {"refractive_index_at_long_wavelengths": 1.81, "electronic_permittivity": 3.26, "refractive_index_at_589_nm": 1.87, "refractive_index_at_589_nm_by_polarisation": {"across c": 1.88, "along c": 1.85}, "birefringence_at_long_wavelengths": 0.02, "birefringence_at_589_nm": 0.026, "abbe_number": 17, "onset_of_direct_absorption_at_1_per_μm_eV": 3.9, "onset_above_band_gap_eV": 0.04, "onset_of_direct_absorption_at_10_per_μm_eV": 3.91, "direct_absorption_at_589_nm_per_μm": 0, "efficiency_of_an_ideal_solar_cell_0.5_μm_thick_by_direct_absorption_percent": 0.1}, "structure": {"cell": {"a": 6.95, "c": 7.555}, "sites": [["Cs", "1a", 0, 0, 0], ["Bi", "1d", "1/3", "2/3", 0.5], ["Cd", "1f", "2/3", "1/3", 0.5], ["Cl", "6l", 0.3797, 0.0094, 0.7046]], "relaxed_in": "r²SCAN+rVV10", "starting_structure": "a calculated one from the Alexandria database"}, "ground_state": {"method": "r²SCAN+rVV10", "program": "dft", "energy_above_hull_meV_per_atom": 36, "magnetic_order": "none"}, "notes_on_the_results": {"notes": ["Every transition is moved up by 0.54 eV, which without the coupling would make the least direct gap 5.11 eV, as in HSE06. The coupling narrows r²SCAN's least direct gap by 1.21 eV, to 3.36 eV, which the shift makes 3.90 eV. It narrows r²SCAN's band gap by 1.20 eV, and the same change turns the 5.06 eV in HSE06 into 3.86 eV.", "Up to 11 eV, the mean ε₂, smoothed by 0.1 eV, has peaks of 3.4 at 4.1 eV, 2.9 at 5.4 eV, 3.7 at 6.0 eV and 4.1 at 7.2 eV.", "Without the coupling, by the same functional and shift, absorption would reach 1 per μm at 5.11 eV, which is 0.05 eV above its band gap of 5.06 eV; the index at 589 nm would be 1.82; the Abbe number would be 24.1; a film's efficiency would be 0.0%."]}, "run_times": {"this_property": ["r²SCAN single point, 2 runs (9 atoms): 10 s (48 k-points) and 25 s (150 k-points) on 4 vCPUs (Intel Xeon).", "r²SCAN single point with band energies, 3 runs (9 atoms, 48 k-points): from 18 s (bands at 18 k-points) to 25 s (bands at 34 k-points) on 4 vCPUs (Intel Xeon), summing to 65 s.", "HSE06 single point with band energies (9 atoms, 3×3×3 k-mesh, bands at 5 k-points): 45 s on 16 vCPUs (Intel Xeon).", "r²SCAN+SOC single point with band energies (9 atoms, 48 k-points, with a search for the band edges over many further k-points): 15 s on 16 vCPUs (Intel Xeon).", "r²SCAN+SOC single point with independent-particle optics (9 atoms, 4×4×4 k-mesh, 16×16×16 k-mesh for the optics, 196 bands): 16 min on 16 vCPUs (Intel Xeon).", "r²SCAN single point with independent-particle optics (9 atoms, 4×4×4 k-mesh, 16×16×16 k-mesh for the optics, 98 bands): 1.8 min on 16 vCPUs (Intel Xeon).", "r²SCAN single point with independent-particle optics (9 atoms, 4×4×4 k-mesh, 98 bands, k·p interpolation between the k-points): 62 s on 4 vCPUs (Intel Xeon).", "Together these used 5.2 vCPU-hours."]}}